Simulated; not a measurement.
{"formula": "PdBr", "space_group": "R-3m", "property": "relaxed structure and formation energy", "method": {"name": "r²SCAN+rVV10", "program": "dft", "known_error": "On layered crystals in our tests, it missed measured formation enthalpies by 0.08 eV per atom and volumes by 1.9% on average. Its competing phases and elements may have used any of our builds. Put on one zero, their energies agreed within 0.13 meV per atom in nine of ten, but about one magnetic run in fifty ended in another state."}, "notes": ["A learned potential took the relaxation's first steps, and DFT finished it. No distortion of lower symmetry was looked for, except any that an order of spins or orbitals brings, so the crystal may be unstable against one.", "The hull is built from a list of measured and predicted phases of these elements, in the same method. Most of those were relaxed by a learned potential and then loosely by DFT, which in a few left the potential's cell as it was.", "In our tests the cohesive energies of 22 transition metals missed by 0.4 eV per atom on average, and a compound carries its elements' errors in proportion.", "The states at the Fermi level are averaged over about 0.1 eV.", "Our list of phases has no other structure of this formula, so none was compared."], "values": {"formation_energy_eV_per_atom": -0.268, "energy_above_hull_meV_per_atom": 33, "cohesive_energy_eV_per_atom": 3.23, "band_gap_eV": 0.0, "states_at_fermi_level_per_eV_per_atom": 0.43, "unenhanced_sommerfeld_coefficient_mJ_per_K2_per_mol_of_atoms": 1.02, "density_g_per_cm3": 7.06, "volume_Å3_per_atom": 21.91, "magnetic_order": "none", "dimensions_of_bonding": 2, "is_polar": false, "nearest_neighbours_Å": {"Pd–Br": 2.56}, "neighbours": {"Pd": "3 Br at 2.56 Å and 3 Pd at 2.60 Å", "Br": "3 Pd at 2.56 Å"}, "lowest_mixture_of_other_formulas": [{"formula": "PdBr2", "space_group": "P2_1/c", "share_of_atoms": 0.75, "formation_energy_eV_per_atom": -0.4, "structure_is_by_analogy": true}, {"formula": "Pd", "share_of_atoms": 0.25}], "energy_above_that_mixture_meV_per_atom": 33}, "structure": {"cell": {"a": 3.785, "c": 21.195}, "sites": [["Pd", "6c", 0, 0, 0.1332], ["Br", "6c", 0, 0, 0.4038]], "relaxed_in": "r²SCAN+rVV10", "before_relaxation": {"source": "a calculated one from the Alexandria database", "space_group": "R-3m", "cell": {"a": 3.88, "c": 22.367}, "sites": [["Pd", "6c", 0, 0, 0.1344], ["Br", "6c", 0, 0, 0.4106]]}}, "notes_on_the_results": {"notes": ["Through its 3 Br, Pd shares corners with 6 Pd (Pd–Br–Pd 95°).", "The strongest bonds, judged by their lengths, form layers, and the shortest contact between those is Br–Br at 3.70 Å.", "The formation energy is relative to fcc Pd (ferromagnetic in r²SCAN+rVV10, unlike the real metal; the moments lower that metal by about 10 meV per Pd atom) and solid Br₂.", "No lower state came from starting with parallel or opposed spins."]}, "run_times": {"relaxation_and_ground_state": ["The learned potential PET-MAD, first guess at the structure, which DFT may not use (4 atoms): 14 s on 4 vCPUs (AMD EPYC).", "r²SCAN+rVV10 single point, 9 runs: from 4 s (4 atoms, 256 k-points, spin-polarised, light settings) to 16 s (8 atoms, 128 k-points, spin-polarised, light settings) on 4 vCPUs, summing to 61 s.", "r²SCAN+rVV10 relaxation (4 atoms, 400 k-points, 7 steps): 16 s on 4 vCPUs (Intel Xeon Platinum 8259CL).", "r²SCAN+rVV10 relaxation (4 atoms, 2,916 k-points, 6 steps): 4 s on one H100 GPU.", "r²SCAN+rVV10 single point with band energies (4 atoms, 578 k-points, bands at 300 k-points): 8 s on 4 vCPUs (Intel Xeon 6975P-C).", "Together these used 6.6 vCPU-minutes and 4 s of an H100."]}}